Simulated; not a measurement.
{"formula": "Ca2TiTaO6", "space_group": "P2_1/m", "property": "electronic permittivity and Born charges", "method": {"name": "HSE06 perturbation theory, with the ions held, on the structure from r²SCAN+U (U = 1.4 eV on Ti), in its magnetic order", "program": "dft", "known_error": "In our tests of HSE06 on 15 magnetic insulators, beside four in which it gave no value or didn't finish, the electronic permittivity was typically 6% from the measured one, and no crystal's mean error was much over 10%, except in two compounds of Eu, whose values were 20 and 51% too high."}, "notes": ["The indices and the reflectance, at normal incidence, hold well below the gap and above the vibrations, and the polarisability is by Clausius and Mossotti's relation. A single permittivity is a mean over directions, and the single index and the reflectance follow from the mean electronic permittivity. The principal indices are listed lowest first, and the birefringence is their spread.", "Tensors have x along a and y in the plane of a and b, and a Born tensor is that of the atom at its site's listed position, with a row for each direction of the field. An element's sites are numbered in the structure's order.", "The structure's stability wasn't tested in HSE06.", "The values leave out spin–orbit coupling.", "The remaining notes are on the crystal's structure and ground state.", "r²SCAN+U can choose the wrong magnetic order, or give one to a crystal that really has none.", "A U can give moments to a compound with one d electron that really has none, as it does the metal SrVO₃, and VO₂, whose ions really pair."], "caution": "Some of these results are doubtful; see the notes after them.", "structure": {"cell": {"a": 5.478, "b": 7.697, "c": 5.656, "beta": 90.24}, "sites": [["Ca", "2e", 0.0143, 0.25, 0.4382], ["Ca", "2e", 0.4858, 0.25, 0.9547], ["Ti", "2a", 0, 0, 0], ["Ta", "2d", 0.5, 0, 0.5], ["O", "2e", 0.5974, 0.25, 0.5297], ["O", "2e", 0.9083, 0.25, 0.0253], ["O", "4f", 0.2117, 0.0489, 0.6964], ["O", "4f", 0.3058, 0.0507, 0.2136]], "relaxed_in": "r²SCAN+U (U = 1.4 eV on Ti)", "starting_structure": "a calculated one from the Materials Project"}, "values": {"electronic_permittivity": 4.44, "refractive_index": 2.11, "principal_refractive_indices": [2.08, 2.099, 2.139], "birefringence": 0.06, "reflectance_below_the_gap": 0.127, "electronic_polarisability_Å3_per_formula_unit": 15.2, "electronic_permittivity_tensor": [[4.45, 0, -0.07], [0, 4.33, 0], [-0.07, 0, 4.54]], "born_charges_e": [{"site": "Ca1", "mean": 2.42, "tensor": [[2.67, 0, 0.2], [0, 2.4, 0], [0.14, 0, 2.2]]}, {"site": "Ca2", "mean": 2.46, "tensor": [[2.29, 0, -0.05], [0, 2.41, 0], [-0.21, 0, 2.7]]}, {"site": "Ti", "mean": 4.09, "tensor": [[3.63, 0.07, -0.11], [-0.69, 4.9, 0.26], [0.21, 0.14, 3.74]]}, {"site": "Ta", "mean": 6.84, "tensor": [[6.68, -0.79, 0.41], [0.39, 6.91, 0.2], [-0.39, -0.09, 6.93]]}, {"site": "O1", "mean": -2.79, "tensor": [[-1.82, 0, 0.02], [0, -4.99, 0], [0.13, 0, -1.57]]}, {"site": "O2", "mean": -2.71, "tensor": [[-2.05, 0, -0.01], [0, -4.24, 0], [-0.15, 0, -1.83]]}, {"site": "O3", "mean": -2.56, "tensor": [[-3.12, 0.18, 1.11], [0.17, -1.83, -0.03], [1.29, -0.03, -2.74]]}, {"site": "O4", "mean": -2.59, "tensor": [[-2.58, 0.19, -1.35], [0.11, -1.87, 0.22], [-1.15, 0.27, -3.34]]}]}, "ground_state": {"method": "r²SCAN+U", "program": "dft", "energy_above_hull_meV_per_atom": 0, "magnetic_order": "antiferromagnetic"}, "notes_on_the_results": {"notes": ["Where the gap without exact exchange is narrow or closed, as it is here, HSE06's electronic permittivity can be far off."]}, "run_times": {"this_property": ["HSE06 single point (40 atoms, 3×3×3 k-mesh, spin-polarised): 20 min on 16 vCPUs (Intel Xeon).", "HSE06 DFPT permittivity and Born charges with their ground state (40 atoms, 3×3×3 k-mesh, further k-points of its own for the field's response, spin-polarised): 38 min on 32 vCPUs (Intel Xeon).", "Together these used 25 vCPU-hours."]}}